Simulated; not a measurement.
{"formula": "Cs3HfF8", "space_group": "I-42m", "property": "magnetic ground state among collinear orders", "method": {"name": "r²SCAN", "program": "dft", "known_error": "On oxides and halides that come out as metals without a U in our tests, it told rightly whether a magnet has a net moment or is an antiferromagnet in 25 of 44, and gave moments to 32 of 38 that have no magnetic order. Its competing phases and elements may have used any of our builds. Put on one zero, their energies agreed within 0.13 meV per atom in nine of ten, but about one magnetic run in fifty ended in another state."}, "notes": ["The moments are spins alone, and a site's is that within a sphere whose radius is about 0.4 of its atom's shortest bond.", "A label such as F1 counts that element's sites, in the structure's order.", "The values with spin–orbit coupling rest on a further run, with no atom moved and the spins started along c. All the others leave it out.", "r²SCAN can give a metal moments that are too large, or that the real one lacks, and can choose the wrong order."], "caution": "Some of these results are doubtful; see the notes after them.", "structure": {"cell": {"a": 7.15, "c": 9.41}, "sites": [["Cs", "2a", 0, 0, 0], ["Cs", "4d", 0, 0.5, 0.25], ["Hf", "2b", 0, 0, 0.5], ["F", "8i", 0.1132, 0.1132, 0.3084], ["F", "8i", 0.1988, 0.1988, 0.551]], "relaxed_in": "r²SCAN", "starting_structure": "a calculated one from the Alexandria database"}, "values": {"magnetic_order": "ferromagnetic", "kind_of_order_is_decided_in_this_method": false, "net_moment_μB_per_formula_unit": 1.0, "magnetisation_T": 0.048, "site_moments_μB": {"F1": 0.21, "F2": 0.05}, "spin_polarisation_at_fermi_level_percent": -100, "whole_band_gap_of_the_insulating_spin_eV": 7.38, "with_spin_orbit": {"sizes_of_spin_moments_μB": {"F": {"from": 0.05, "to": 0.21}}, "net_spin_moment_μB_per_formula_unit": 1.0}, "without_it_on_the_same_k_points": {"sizes_of_spin_moments_μB": {"F": {"from": 0.05, "to": 0.21}}, "net_spin_moment_μB_per_formula_unit": 1.0}, "list_of_orders": [{"order": "parallel spins", "energy_meV_per_magnetic_atom": 0}, {"order": "spins opposed in all of the F1–F1 pairs at 3.95 Å and all at 4.22 Å", "energy_meV_per_magnetic_atom": 1.1}, {"order": "spins opposed in none of the F1–F1 pairs at 3.95 Å and all at 4.22 Å", "energy_meV_per_magnetic_atom": 2.0}, {"order": "spins opposed in all of the F1–F1 pairs at 3.95 Å and none at 4.22 Å", "energy_meV_per_magnetic_atom": 3.1}]}, "ground_state": {"method": "r²SCAN", "program": "dft", "energy_above_hull_meV_per_atom": 56}, "notes_on_the_results": {"notes": ["By their coarse meshes of k-points, the list's energies can be several meV off.", "The polarisation is averaged over about 0.1 eV, and is negative since it favours the minority spin.", "The magnetic order is undecided, since the lowest states are too close to rank with confidence. One of them has opposed spins and no net moment, and the values are for another.", "This is the lowest state found from eight collinear starts. The list's distances and energies, per magnetic atom, are from rougher runs with fewer k-points, on the structure relaxed from parallel spins. With the full k-points, and relaxed only where that promised a gain, the best other state lies 1.1 meV per magnetic atom higher. The list leaves out the state without moments, which lies at +48. The atoms that count as magnetic here are half of the F.", "The ground state's Fermi level lies about 0.1 eV above a gap of about 0.6 eV, with 1 electron between them for every 12 atoms, and less than 0.1 eV below a gap of about 6.6 eV, with 1 hole between them for every 12 atoms. It is a half-metal, with its gap in the majority spin. The crystal's carriers and moments are those of holes in its anions' p bands. A functional without exact exchange spreads such holes too far, and so can a hybrid on the same symmetric structure. A real crystal would probably trap them, on single anions or in bonds between two, and not be a magnetic metal."]}}